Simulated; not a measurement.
{"molecule": "TeCl(OSiMe3)", "what": "The cross section and rate for the ionisation of chloro(trimethylsiloxo)tellurium by electrons, with its polarisability, in the gas", "formula": "C3H9ClOSiTe", "ligands": {"OSiMe3": "trimethylsiloxo"}, "about": "Each species is calculated as one molecule in vacuum, in its lowest form found. Molecules are chosen to fill series, and some have never been made.", "series": ["The ions of MCl(OSiMe3), in the gas", "The ions of Te(OSiMe3)X, in the gas", "The ions of TeClX, in the gas"], "method": {"structure": "The lowest form found of the neutral, a singlet, from starts that the learned potential OrbMol-v2 proposed. It was relaxed in ωB97X-D3(BJ), in PySCF.", "cross_section": "The binary-encounter-Bethe (BEB) model of Kim and Rudd (Phys. Rev. A 50, 3954), a formula with no fitted constant, on the binding and kinetic energies of Hartree–Fock orbitals from PySCF 2.15.1. Those are in def2-TZVP. The level with the largest share (93%) of the orbital that ωB97X-D3(BJ)'s ion lacks is moved to ωB97M-V's vertical ionisation energy, as is any that lies above that, and the others keep Hartree–Fock's energies, which are often too deep. The rates depend strongly on those levels, so they're rougher than the peak. It's the total over all the ions that a collision gives, but leaves out excitation followed by autoionisation. Orbitals of like energies are listed together. Atoms beyond Ne have that basis uncontracted, and SBKJC core potentials, after Huo and Kim (Chem. Phys. Lett. 319, 576). Ionisation from those cores is left out.", "on_G₀W₀'s_levels": "The same sum, on ωB97X-D3(BJ)'s orbitals in that basis, with their binding energies from PySCF's G₀W₀ (density-fitted, by analytic continuation), and with no level moved. Each estimates a band of the photoelectron spectrum, without spin–orbit coupling, though beyond about 20 eV a real band often breaks up into satellites. Levels that DFT puts deeper than 40 eV only keep DFT's energies, and are marked so. A level's make-up is Löwdin's, in the free atoms' orbitals.", "dipole_and_polarisability": "ωB97M-V without its VV10 term, in PySCF, with all electrons in x2c-TZVPPall and diffuse functions. The polarisability is the electronic part alone, from the dipole in small static fields."}, "checks_against_measurements": ["On 13 measured peak cross sections of main-group molecules (etchants, CO2 and halides of Si, Ga, Ge and Sn), BEB on Hartree–Fock's levels is off by a mean of 1.54 Å² (20.6%), and it misses the limits that were set beforehand (20% in values, 50% in their differences, and 85% of those with the right sign). Its mean signed error is -9.8%, and its largest is 3.71 Å². Its differences between related molecules are 38% off, and 10 of the 11 that are clearly not zero have the right sign. On those 13, BEB on G₀W₀'s levels is off by 22.7%, and misses the limits too. On 7 more (alcohols, oxides of nitrogen and C2H2), which are too few to judge, the two are off by 12.5% and 20.6%, or 16.1% and 19.5% with a rough value for SiMe4.", "The rates, and the cross sections away from the peak, aren't checked.", "On 240 measured photoelectron bands up to 20 eV, of 50 small closed-shell molecules with no metal (matched in order), G₀W₀ is off by a mean of 0.24 eV (1.6%) and at most 1.0 eV, which passes the limit of 3% that was set beforehand. On 58 measured first bands of closed shells, many with heavy atoms, G₀W₀ is off by a mean of 0.15 eV (1.3%) and at most 0.5 eV, which passes the limit of 3% that was set beforehand. Radicals' aren't checked.", "On 16 measured polarisabilities (of hydrides, halides, three metallocenes and OsO4), ωB97M-V is off by a mean of 0.31 Å³ (3.6%), which passes the limit of 6% that was set beforehand, as do its trends. It had no case like this one, so this counts as unchecked."], "vertical_ionisation_energy_eV": {"ωB97M-V": 8.29, "PBE0-D3(BJ)": 8.14, "r²SCAN-D4": 8.02, "B2GP-PLYP-D3(BJ)": 8.18, "CCSD(T)": 8.27}, "Hartree–Fock_orbitals_[binding_eV,kinetic_eV,electrons]": [[8.5, 18.0, 2, "moved to the ionisation energy"], [11.6, 33.1, 4], [12.5, 25.2, 2], [12.9, 27.4, 2], [13.1, 22.9, 2], [14.4, 35.2, 4], [14.5, 27.7, 4], [15.2, 27.2, 4], [15.8, 29.7, 6], [18.0, 34.3, 2], [22.0, 22.3, 2], [25.2, 32.9, 4], [26.3, 29.2, 2], [29.7, 14.3, 2], [36.0, 68.9, 2], [304.8, 435.9, 6], [559.6, 794.5, 2]], "BEB_cross_section_Å²": {"10 eV": 0.5, "12 eV": 1.11, "15 eV": 2.96, "20 eV": 7.73, "30 eV": 14.3, "50 eV": 19.5, "70 eV": 20.4, "100 eV": 19.7, "200 eV": 15.3, "500 eV": 8.83, "1000 eV": 5.31}, "its_peak": {"eV": 70, "Å²": 20.4}, "BEB_rate_coefficient_for_Maxwellian_electrons_m³_per_s": {"kT = 2 eV": {"value": 6.8e-16, "with_the_methods'_highest_and_lowest_ionisation_energies": [6.8e-16, 7.9e-16]}, "kT = 3 eV": {"value": 4.7e-15, "with_the_methods'_highest_and_lowest_ionisation_energies": [4.7e-15, 5.1e-15]}, "kT = 5 eV": {"value": 2.9e-14, "with_the_methods'_highest_and_lowest_ionisation_energies": [2.9e-14, 3e-14]}, "kT = 10 eV": {"value": 1.4e-13, "with_the_methods'_highest_and_lowest_ionisation_energies": [1.4e-13, 1.5e-13]}}, "on_G₀W₀'s_levels": {"G₀W₀_levels_[binding_eV,kinetic_eV,electrons,make-up]": [[8.2, 20.2, 2, "79% Te 5p"], [10.7, 38.2, 2, "54% C 2p, 22% O 2p"], [10.9, 33.6, 2, "57% C 2p"], [11.7, 26.0, 2, "77% Cl 3p"], [12.0, 32.6, 2, "39% Cl 3p, 23% O 2p"], [12.1, 26.0, 2, "73% Cl 3p"], [13.0, 39.3, 2, "39% O 2p, 30% C 2p"], [13.3, 31.5, 2, "30% C 2p, 21% O 2p"], [13.7, 27.9, 4, "52% C 2p, 33% H 1s"], [14.2, 27.2, 4, "50% C 2p, 29% H 1s"], [14.6, 28.3, 4, "39% C 2p, 20% H 1s"], [14.8, 25.4, 2, "50% C 2p, 23% H 1s"], [16.3, 32.5, 2, "30% O 2p, 25% C 2p"], [19.8, 22.2, 2, "56% Te 5s"], [22.2, 33.7, 4, "51% C 2s, 37% H 1s"], [23.1, 29.4, 2, "48% C 2s, 32% H 1s"], [25.1, 14.9, 2, "82% Cl 3s"], [30.1, 67.5, 2, "73% O 2s"], [278.9, 435.5, 6, "99% C 1s", "DFT's"], [523.1, 793.9, 2, "100% O 1s", "DFT's"]], "BEB_cross_section_Å²": {"10 eV": 0.51, "12 eV": 1.32, "15 eV": 3.97, "20 eV": 9.47, "30 eV": 16.8, "50 eV": 22.3, "70 eV": 23.1, "100 eV": 22.0, "200 eV": 17.0, "500 eV": 9.72, "1000 eV": 5.83}, "its_peak": {"eV": 68, "Å²": 23.1}, "BEB_rate_coefficient_for_Maxwellian_electrons_m³_per_s": {"kT = 2 eV": 8.3e-16, "kT = 3 eV": 5.8e-15, "kT = 5 eV": 3.5e-14, "kT = 10 eV": 1.7e-13}, "agreement": "Its first level, at 8.20 eV, is 1% below ωB97M-V's vertical ionisation energy without its spin–orbit shift. Its peak is 13% above that on Hartree–Fock's levels, and its rate at kT = 3 eV is 23% above theirs."}, "in_ωB97M-V": {"dipole_moment_D": 2.04, "mean_polarisability_Å³": 17.5}, "atoms_in_ωB97X-D3(BJ)_Å": "Te 0.000 0.000 0.000; Cl -1.217 1.200 -1.572; C -0.896 0.436 3.627; Si -2.173 0.196 2.288; C -2.779 1.846 1.670; C -3.581 -0.863 2.886; O -1.481 -0.669 1.025; H -0.043 1.033 3.265; H -1.333 0.968 4.488; H -0.512 -0.532 3.988; H -1.952 2.466 1.290; H -3.509 1.721 0.855; H -3.269 2.398 2.490; H -4.098 -0.384 3.734; H -4.318 -1.025 2.084; H -3.218 -1.849 3.220", "run_times": ["ωB97X-D3(BJ) relaxations of a neutral species, with its vibrations, and its single points in four functionals and with spin–orbit coupling, and its ions at that structure, its Hartree–Fock orbitals and its dipole in small fields, in PySCF (16 atoms): 936 s on 8 vCPUs (AMD EPYC).", "ωB97X-D3(BJ) single points of a neutral and its cation, with the neutral's Hartree–Fock orbitals and G0W0 levels, in PySCF (16 atoms): 156 s on 8 vCPUs (AMD EPYC)."]}